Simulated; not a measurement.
{"formula": "SrGaSbO5", "space_group": "C2/c", "property": "Seebeck coefficient against doping and temperature", "of": {"carriers": "holes"}, "method": {"name": "Boltzmann equation at a constant relaxation time, on HSE06's bands with spin–orbit coupling, as our own script fitted them to its levels and r²SCAN's", "program": "The DFT code and BoltzTraP2 26.3.1", "known_error": "In our only tests with gaps over 1 eV in r²SCAN, on three oxides and TiCoSb, whose gaps reach 2.2 eV, it fell short of all 14 measured coefficients, typically by a third."}, "notes": ["BoltzTraP2 interpolated the bands from 220 k-points that symmetry leaves distinct, and misses further points near the edges by about 1 meV.", "Each mass is that of one parabolic band with as many holes and the same conductivity or Seebeck coefficient.", "The values without an axis are for grains of all orientations side by side. In so low a symmetry the axes are the conductivity's principal ones, which are found anew at each doping and temperature.", "While one sign of carrier conducts, the coefficient depends on how the relaxation time changes with energy, and not on its length. The second set of values has scattering in proportion to the density of states, which in doped crystals missed measurements by more, nearly always falling short, and sometimes had the wrong sign.", "Doping only moves the Fermi level in the static crystal's bands, which is crude at 10²¹ per cm³. Phonon drag and polarons are left out, and whether the crystal can be so doped or so heated isn't calculated.", "The remaining notes are on the crystal's structure and ground state.", "The gap in r²SCAN is typically 20 to 30% too narrow, by our tests."], "caution": "Some of these results are doubtful; see the notes after them.", "values": {"net_doping_per_cm3": [1e+18, 1e+19, 1e+20, 1e+21], "seebeck_coefficient_microvolt_per_K": {"300 K": [718, 520, 322, 130], "600 K": [771, 572, 374, 174], "900 K": [798, 600, 401, 201]}, "seebeck_coefficient_with_scattering_by_density_of_states_microvolt_per_K": {"300 K": [684, 486, 290, 114], "600 K": [753, 555, 357, 161], "900 K": [783, 585, 386, 187]}, "seebeck_coefficient_by_axis_microvolt_per_K": {"best conducting": {"300 K": [722, 523, 326, 135], "600 K": [773, 575, 376, 176], "900 K": [798, 600, 401, 200]}, "second": {"300 K": [725, 526, 328, 132], "600 K": [777, 579, 380, 182], "900 K": [806, 608, 409, 210]}, "third": {"300 K": [696, 498, 300, 106], "600 K": [745, 547, 348, 147], "900 K": [779, 581, 383, 184]}}, "conductivity_over_relaxation_time_1e18_per_ohm_m_s": {"300 K": [0.0085, 0.085, 0.85, 8.0], "600 K": [0.007, 0.07, 0.7, 6.5], "900 K": [0.0057, 0.057, 0.57, 5.3]}, "conductivity_over_relaxation_time_by_axis_1e18_per_ohm_m_s": {"best conducting": {"300 K": [0.015, 0.14, 1.4, 14], "600 K": [0.012, 0.12, 1.2, 12], "900 K": [0.01, 0.1, 1.0, 9.3]}, "second": {"300 K": [0.0068, 0.068, 0.68, 6.5], "600 K": [0.0059, 0.059, 0.59, 5.5], "900 K": [0.0049, 0.049, 0.49, 4.6]}, "third": {"300 K": [0.0043, 0.043, 0.42, 3.5], "600 K": [0.0029, 0.029, 0.29, 2.4], "900 K": [0.0021, 0.021, 0.21, 1.8]}}, "fermi_level_below_the_valence_band_top_eV": {"300 K": [-0.16, -0.1, -0.03, 0.04], "600 K": [-0.36, -0.24, -0.12, 0.01], "900 K": [-0.59, -0.41, -0.23, -0.03]}, "conductivity_mass_in_electron_masses": {"300 K": [3.3, 3.3, 3.3, 3.5], "600 K": [4.0, 4.0, 4.0, 4.3], "900 K": [4.9, 5.0, 5.0, 5.4]}, "seebeck_mass_in_electron_masses": {"300 K": [5.7, 5.7, 5.6, 5.0], "600 K": [4.3, 4.3, 4.2, 3.8], "900 K": [3.5, 3.5, 3.5, 3.2]}, "highest_power_factor_over_relaxation_time_1e10_W_per_m_K2_s": {"300 K": 14, "600 K": 20, "900 K": 21}, "doping_at_that_power_factor_per_cm3": {"300 K": 6e+20, "600 K": 9e+20, "900 K": 1e+21}, "seebeck_coefficient_at_that_power_factor_microvolt_per_K": {"300 K": 171, "600 K": 187, "900 K": 201}, "gap_of_these_bands_eV": 4.13}, "structure": {"cell": {"a": 6.868, "b": 9.275, "c": 7.376, "beta": 113.97}, "sites": [["Sr", "4e", 0, 0.3346, 0.25], ["Ga", "4e", 0, 0.6893, 0.25], ["Sb", "4a", 0, 0, 0], ["O", "4e", 0, 0.0699, 0.25], ["O", "8f", 0.0993, 0.1987, 0.5994], ["O", "8f", 0.1979, 0.4389, 0.9188]], "relaxed_in": "r²SCAN", "starting_structure": "a calculated one from the Alexandria database"}, "ground_state": {"method": "r²SCAN", "program": "dft", "energy_above_hull_meV_per_atom": 0, "magnetic_order": "none"}, "notes_on_the_results": {"notes": ["The bands are r²SCAN's, corrected by a fit to HSE06's own levels at 40 k-points. Near the edges the fit misses a point that is left out of it by about 3 meV, on average.", "The bands have a gap of 4.13 eV, against a gap of 3.06 eV in r²SCAN with spin–orbit coupling.", "Within 0.3 eV of their top, the valence bands have maxima at Γ (one valley) and at the zone-boundary point k = (0.5, 0.5, −0.5) (one valley, 0.25 eV lower). Here k is in the reciprocal axes of the conventional cell. Valleys with a barrier of under 15 meV between them count as one.", "The highest power factor is sought among the dopings of 10¹⁷ to 10²¹ per cm³ that give the coefficient the carriers' own sign, and leave the Fermi level within 0.5 eV of the gap. At 900 K it is still rising at one of those limits."]}, "run_times": {"this_property": ["r²SCAN+SOC single point with band energies, 6 runs (16 atoms, 45 k-points): from 10 s (bands at 4 k-points) to 67 s (bands at 76 k-points) on 16 vCPUs (Intel Xeon), summing to 2.8 min.", "Gaussian-process model of a hybrid's correction to the bands, 3 runs: 1 to 2 s each on 4 vCPUs (AMD EPYC), summing to 5 s.", "HSE06+SOC single point with band energies, 3 runs (16 atoms, 3×3×3 k-mesh, light settings): from 48 s to 1.9 min (both of those: bands at 9 k-points) on 16 vCPUs, summing to 4.1 min.", "BoltzTraP2, band interpolation and Boltzmann transport (16 atoms, 12 bands, 220 irreducible k-points): 6 s on 4 vCPUs (AMD EPYC).", "BoltzTraP2, band interpolation and search for valleys (16 atoms, 12 bands, 220 irreducible k-points): 2 s on 4 vCPUs (AMD EPYC).", "Together these used 1.9 vCPU-hours."]}}